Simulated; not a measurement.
{"material": "GaN with Sr on 4.17% of the cation sites and Sn on 4.17% of the cation sites, stress-free", "series": ["GaN with 2 X on cation sites and 2 Sn on cation sites, in a cell of 48 formula units, stress-free: the element X changes", "GaN with 2 Sr on cation sites and 2 X on cation sites, in a cell of 48 formula units, stress-free: the element X changes", "GaN with n Sr on cation sites and n Sn on cation sites, in a cell of 48 formula units, stress-free: the number n changes"], "method": "Plane-wave PAW DFT in our DFT code, with static nuclei, in a neutral periodic cell of 48 formula units, Ga44Sr2Sn2N48. Structures were searched with the learned potential PET-MAD, which also proposed the steps, and relaxed on r²SCAN+rVV10's forces at the k-point (¼, ¼, ¼). Values in r²SCAN, PBEsol and LDA are each relaxed again in that functional, on its own lattice, and HSE06's are single points on the r²SCAN+rVV10 structures. Energies, gaps and charges are taken on four k-points that include Γ, after a search for lower electronic states, which also tries spin in the main method, and in the others if the gap is narrow. A gap is between the last filled and the first empty level there, a defect's included. The smooth cutoff is centred at 570 eV, or 510 eV in HSE06. The cell's size and c/a are free, and it keeps its hexagonal or cubic shape. The cations are in one fixed quasi-random arrangement. Coordinations are Hoppe's effective ones, with their weighted bond lengths. The layered structure is the wurtzite's own cell, relaxed with each column's mean buckling held at zero, so it needn't be a minimum. Rock salt and zinc blende have a quasi-random arrangement of their own. Two cells' levels are lined up by the mean electrostatic potential at their N atoms. There is no vibrational, surface or interface energy.", "known_errors": ["The checks against measurements give mean differences, for r²SCAN+rVV10 unless another method is named. Our marks were set beforehand. A value's is in brackets, and changes between compositions or stresses have to be within 50% of their size, with 80% going the right way.", "The lattice constant a, against AlScN and GaScN films: 0.8% off on 13 values (mark 1%); the changes are 31% off; 9 of 9 go the right way. This met our marks.", "The ratio c/a, against AlScN, AlBN, GaScN and ZnMgO films: 0.9% off on 20 values (mark 1.5%); the changes are 33% off; 12 of 12 go the right way. This met our marks.", "The HSE06 gap, against AlScN, AlBN, AlYN and ZnMgO films: 12% off on 13 values (mark 10%); the changes are 39% off; 7 of 8 go the right way. This missed our marks.", "The dopant's share past which rock salt is lower than wurtzite, against where it first appears in films: 33% off on 4 values (mark 25%). This missed our marks. It's 49% against 35 to 40% in AlScN, 37% against 58% in ZnMgO, and 19% against 30% in AlCrN.", "Other dopants weren't checked, nor the effects of vacancies or strain.", "VASP's r²SCAN+rVV10 differs by 1% on 7 energies (of 339 meV per formula unit on average).", "In undoped crystals, on 33 energies (of 350 meV per formula unit on average), the differences from the RPA are 3% for r²SCAN+rVV10, 5% for r²SCAN, 9% for PBEsol, 6% for LDA and 4% for HSE06.", "A doped cell's stress-free phases are searched twice, the second time harder. So a lower form may remain.", "Another quasi-random arrangement of the dopants changed 36 energies between phases by 5% on average, and 27 meV per formula unit at most."], "doubts": ["Some of these results are doubtful; see the notes after them."], "energy_over_the_wurtzite_phase_meV_per_formula_unit": {"layered hexagonal (held flat)": {"r²SCAN+rVV10": 455.5, "r²SCAN": 461.0, "PBEsol": 431.3, "LDA": 448.1, "HSE06": 458.4, "methods_agree_on_the_sign": "yes"}, "rock salt": {"r²SCAN+rVV10": 804.2, "HSE06": 872.5, "methods_agree_on_the_sign": "yes among these, but there is no value in r²SCAN, PBEsol and LDA"}, "zinc blende": {"r²SCAN+rVV10": 31.7, "r²SCAN": 31.8, "PBEsol": 28.2, "LDA": 28.0, "HSE06": 36.4, "methods_agree_on_the_sign": "yes"}}, "lowest_of_these": {"r²SCAN+rVV10": "wurtzite", "r²SCAN": "wurtzite", "PBEsol": "wurtzite", "LDA": "wurtzite", "HSE06": "wurtzite"}, "changes": {"from": "GaN, stress-free", "the layered hexagonal (held flat) phase's energy over the wurtzite phase's, in meV per formula unit": {"r²SCAN+rVV10": -34.7, "r²SCAN": -34.4, "PBEsol": -36.8, "LDA": -38.9, "HSE06": -31.3, "methods_agree_on_the_sign": "yes"}, "the rock salt phase's energy over the wurtzite phase's, in meV per formula unit": {"r²SCAN+rVV10": -87.1, "HSE06": -82.6, "methods_agree_on_the_sign": "yes among these, but there is no value in r²SCAN, PBEsol and LDA"}, "the zinc blende phase's energy over the wurtzite phase's, in meV per formula unit": {"r²SCAN+rVV10": 18.0, "r²SCAN": 17.8, "PBEsol": 16.6, "LDA": 17.2, "HSE06": 17.5, "methods_agree_on_the_sign": "yes"}, "the wurtzite phase's gap, in eV": {"r²SCAN+rVV10": -0.58, "r²SCAN": -0.58, "PBEsol": -0.56, "LDA": -0.6, "HSE06": -0.54, "methods_agree_on_the_sign": "yes"}, "the wurtzite phase's last filled and first empty levels, in eV": {"HSE06": [0.14, -0.41]}}, "phases": {"wurtzite": {"search": "PET-MAD relaxed 51 starts, of which 51 kept this phase, and r²SCAN+rVV10 refined 2.", "r²SCAN+rVV10": {"a_A": 3.222, "c_A": 5.232, "c_over_a": 1.624, "mean_u": 0.3776, "least_and_most_buckling_of_a_column_A": [0.42, 0.72], "volume_per_cation_site_A3": 23.52, "by_element": {"Ga": {"coordination": 4.0, "bond_A": 1.951, "bader_charge_e": 1.66}, "Sr": {"coordination": 4.0, "bond_A": 2.36, "bader_charge_e": 1.44}, "Sn": {"coordination": 4.0, "bond_A": 2.052, "bader_charge_e": 2.04}, "N": {"coordination": 3.9, "bond_A": 1.956, "bader_charge_e": -1.66}}}, "r²SCAN": {"a_A": 3.229, "c_A": 5.243}, "PBEsol": {"a_A": 3.227, "c_A": 5.242}, "LDA": {"a_A": 3.197, "c_A": 5.196}, "gap_eV": {"r²SCAN+rVV10": 1.79, "r²SCAN": 1.78, "PBEsol": 1.33, "LDA": 1.53, "HSE06": 2.72}}, "layered hexagonal (held flat)": {"r²SCAN+rVV10": {"a_A": 3.356, "c_A": 4.736, "c_over_a": 1.411, "mean_u": 0.5, "least_and_most_buckling_of_a_column_A": [0.0, 0.0], "volume_per_cation_site_A3": 23.1, "by_element": {"Ga": {"coordination": 3.6, "bond_A": 1.947, "bader_charge_e": 1.69}, "Sr": {"coordination": 4.6, "bond_A": 2.353, "bader_charge_e": 1.41}, "Sn": {"coordination": 4.7, "bond_A": 2.104, "bader_charge_e": 2.14}, "N": {"coordination": 3.4, "bond_A": 1.954, "bader_charge_e": -1.7}}}, "r²SCAN": {"a_A": 3.355, "c_A": 4.789}, "PBEsol": {"a_A": 3.363, "c_A": 4.745}, "LDA": {"a_A": 3.333, "c_A": 4.694}, "gap_eV": {"r²SCAN+rVV10": 1.56, "r²SCAN": 1.54, "PBEsol": 1.11, "LDA": 1.36, "HSE06": 2.37}, "last_filled_and_first_empty_levels'_shifts_from_the_wurtzite_phase_eV": {"HSE06": [0.3, -0.05]}}, "rock salt": {"search": "PET-MAD relaxed 51 starts, of which 50 kept this phase, and r²SCAN+rVV10 refined 2.", "r²SCAN+rVV10": {"a_A": 4.283, "volume_per_cation_site_A3": 19.64, "by_element": {"Ga": {"coordination": 5.7, "bond_A": 2.111, "bader_charge_e": 1.73}, "Sn": {"coordination": 6.0, "bond_A": 2.173, "bader_charge_e": 2.21}, "Sr": {"coordination": 6.0, "bond_A": 2.389, "bader_charge_e": 1.43}, "N": {"coordination": 5.6, "bond_A": 2.117, "bader_charge_e": -1.74}}}, "gap_eV": {"r²SCAN+rVV10": 0.86, "HSE06": 1.6}, "last_filled_and_first_empty_levels'_shifts_from_the_wurtzite_phase_eV": {"HSE06": [0.03, -1.1]}}, "zinc blende": {"search": "PET-MAD relaxed 51 starts, of which 51 kept this phase, and r²SCAN+rVV10 refined 2.", "r²SCAN+rVV10": {"a_A": 4.55, "volume_per_cation_site_A3": 23.55, "by_element": {"Ga": {"coordination": 4.0, "bond_A": 1.951, "bader_charge_e": 1.64}, "Sn": {"coordination": 4.0, "bond_A": 2.057, "bader_charge_e": 2.01}, "Sr": {"coordination": 4.0, "bond_A": 2.336, "bader_charge_e": 1.41}, "N": {"coordination": 3.9, "bond_A": 1.956, "bader_charge_e": -1.65}}}, "r²SCAN": {"a_A": 4.56}, "PBEsol": {"a_A": 4.558}, "LDA": {"a_A": 4.516}, "gap_eV": {"r²SCAN+rVV10": 1.12, "r²SCAN": 1.1, "PBEsol": 0.72, "LDA": 0.9, "HSE06": 2.01}, "last_filled_and_first_empty_levels'_shifts_from_the_wurtzite_phase_eV": {"HSE06": [0.49, -0.22]}}}, "r²SCAN+rVV10_structure_of_the_wurtzite_phase": {"cell_A": [[9.666, 0.0, 0.0], [0.0, 11.161, 0.0], [0.0, 0.0, 10.464]], "fractional_positions": {"Ga": "0.9982 0.0022 0.0009; 0.1646 0.2512 0.9978; 0.0003 0.1674 0.2494; 0.1610 0.4154 0.2466; 0.9986 0.9991 0.4992; 0.1627 0.2540 0.4991; 0.9992 0.1673 0.7485; 0.1614 0.4172 0.7517; 0.9985 0.5001 0.9990; 0.1642 0.7489 0.0003; 0.0032 0.6658 0.2518; 0.1618 0.9160 0.2472; 0.9921 0.5002 0.5035; 0.1583 0.7523 0.5010; 0.9999 0.6648 0.7493; 0.1604 0.9151 0.7591; 0.3321 0.9997 0.9977; 0.5015 0.2481 0.0072; 0.3299 0.1724 0.2447; 0.5009 0.4125 0.2438; 0.5028 0.2467 0.4925; 0.3311 0.1588 0.7557; 0.3313 0.5014 0.0080; 0.4989 0.7492 0.9946; 0.3285 0.6711 0.2482; 0.5026 0.9198 0.2455; 0.5055 0.7523 0.5042; 0.3273 0.6724 0.7504; 0.5009 0.9152 0.7576; 0.6688 0.0006 0.9992; 0.8325 0.2488 0.9975; 0.6700 0.1643 0.2497; 0.8380 0.4120 0.2506; 0.6721 0.9963 0.4991; 0.8333 0.2469 0.5002; 0.6655 0.1568 0.7451; 0.8366 0.4165 0.7501; 0.6691 0.4994 0.0028; 0.8362 0.7524 0.9954; 0.8365 0.9221 0.2517; 0.6789 0.4998 0.5023; 0.8379 0.7539 0.5038; 0.6729 0.6695 0.7494; 0.8370 0.9176 0.7500", "Sr": "0.3380 0.0080 0.5021; 0.5016 0.4064 0.7529", "Sn": "0.3294 0.5016 0.4925; 0.6677 0.6706 0.2513", "N": "0.9989 0.0035 0.1866; 0.1619 0.2523 0.1833; 0.0002 0.1661 0.4380; 0.1509 0.4185 0.4335; 0.0008 0.0022 0.6883; 0.1674 0.2503 0.6889; 0.9992 0.1673 0.9361; 0.1665 0.4184 0.9398; 0.9978 0.5013 0.1865; 0.1645 0.7488 0.1864; 0.9960 0.6627 0.4392; 0.1410 0.9046 0.4271; 0.9995 0.4985 0.6897; 0.1613 0.7532 0.6891; 0.9992 0.6656 0.9374; 0.1613 0.9150 0.9470; 0.3319 0.0013 0.1912; 0.5041 0.2457 0.1920; 0.3292 0.2059 0.4209; 0.5130 0.4189 0.4386; 0.3288 0.9914 0.7273; 0.4961 0.2094 0.6700; 0.3334 0.1699 0.9440; 0.4993 0.4178 0.9777; 0.3302 0.5018 0.1992; 0.4926 0.7519 0.1820; 0.3336 0.6787 0.4355; 0.5310 0.9011 0.4240; 0.3063 0.5145 0.6836; 0.5003 0.7486 0.6915; 0.3314 0.6664 0.9389; 0.5031 0.9158 0.9451; 0.6705 0.0001 0.1852; 0.8340 0.2489 0.1860; 0.6703 0.1629 0.4356; 0.8354 0.4116 0.4364; 0.6694 0.9912 0.6881; 0.8305 0.2489 0.6881; 0.6655 0.1667 0.9353; 0.8328 0.4156 0.9386; 0.6721 0.4958 0.1918; 0.8423 0.7557 0.1853; 0.6718 0.6656 0.4467; 0.8359 0.9167 0.4381; 0.6945 0.5138 0.6811; 0.8384 0.7538 0.6901; 0.6684 0.6666 0.9406; 0.8343 0.9179 0.9376"}}, "notes_on_the_results": {"doubts": ["In r²SCAN, the rock salt phase distorted past our own limit of 0.40 Å rms. It ended 0.57 Å rms from that lattice's sites.", "In PBEsol, the rock salt phase distorted past our own limit of 0.40 Å rms. It ended 0.55 Å rms from that lattice's sites.", "In LDA, the rock salt phase distorted past our own limit of 0.40 Å rms. It ended 0.57 Å rms from that lattice's sites."]}, "run_times": ["one phase's search with PET-MAD, and its r²SCAN+rVV10 relaxations in our DFT code, 6 runs (96 atoms): 99 to 302 s each on 8 vCPUs (AMD EPYC 9755, Intel Xeon).", "one route's r²SCAN+rVV10 relaxations and elastic bands in our DFT code, with starts and steps from PET-MAD (96 atoms): 883 s on 8 vCPUs (AMD EPYC 9755).", "r²SCAN+rVV10 single points in our DFT code, with a search for lower electronic states and Bader charges (96 atoms): 735 s on 8 vCPUs (AMD EPYC 9755).", "the phases, bands and saddle relaxed again in r²SCAN, in our DFT code, with steps from PET-MAD (96 atoms): 1,036 s on 8 vCPUs (AMD EPYC 9755).", "r²SCAN single points in our DFT code, with a search for lower electronic states (96 atoms): 130 s on 8 vCPUs (AMD EPYC 9755).", "the phases, bands and saddle relaxed again in PBEsol, in our DFT code, with steps from PET-MAD (96 atoms): 567 s on 8 vCPUs (AMD EPYC 9755).", "PBEsol single points in our DFT code, with a search for lower electronic states (96 atoms): 95 s on 8 vCPUs (AMD EPYC 9755).", "the phases, bands and saddle relaxed again in LDA, in our DFT code, with steps from PET-MAD (96 atoms): 521 s on 8 vCPUs (AMD EPYC 9755).", "LDA single points in our DFT code, with a search for lower electronic states (96 atoms): 88 s on 8 vCPUs (AMD EPYC 9755).", "HSE06 single points in our DFT code, with a search for lower electronic states (96 atoms): 77 s on one H100."]}